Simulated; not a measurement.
{"formula": "C18H17NO4", "space_group": "P2_1", "property": "relaxed structure and formation energy", "method": {"name": "r²SCAN+rVV10", "program": "dft", "known_error": "On molecular and organic crystals with hydrogen in our tests, none with a Hubbard U, it put 14 formation energies 0.1 eV per atom below their measured enthalpies, and made volumes 5% too small, on average. Its competing phases and elements may have used any of our builds. Put on one zero, their energies agreed within 0.13 meV per atom in nine of ten, but about one magnetic run in fifty ended in another state."}, "notes": ["The hull is built from a list of measured and predicted phases of these elements, in the same method. Most of those were relaxed by a learned potential and then loosely by DFT, which in a few left the potential's cell as it was.", "The formation energy leaves out zero-point energy, which matters with so much hydrogen.", "The cohesive energy is relative to free atoms, and not to free molecules.", "An organic compound can lie far above the hull and still keep, since its bonds change only over high barriers.", "The groups are judged by their atoms' distances, and leave out bonds to metals.", "A label such as C1 counts that element's sites, in the structure's order.", "The formation energy is relative to graphite, H₂ molecules, O₂ molecules and N₂ molecules.", "Our list of phases has no other structure of this formula, so none was compared.", "In a crystal of molecules, the gap in r²SCAN+rVV10 was typically 35 to 45% narrower than by G₀W₀ in our tests."], "structure": {"cell": {"a": 5.33, "b": 12.616, "c": 10.821, "beta": 92.23}, "sites": [["C", "2a", -0.0088, 0, 0.189], ["C", "2a", 0.0426, 0.5913, 0.9], ["C", "2a", 0.0418, 0.8233, 0.3434], ["C", "2a", 0.0398, 0.0686, 0.9652], ["C", "2a", 0.0576, 0.2411, 0.2409], ["C", "2a", 0.1245, 0.9566, 0.9411], ["C", "2a", 0.1585, 0.6065, 0.1286], ["C", "2a", 0.1693, 0.3339, 0.7354], ["C", "2a", 0.1693, 0.3917, 0.3702], ["C", "2a", 0.1943, 0.4221, 0.8115], ["C", "2a", 0.2031, 0.9885, 0.2671], ["C", "2a", 0.2274, 0.9007, 0.3445], ["C", "2a", 0.2337, 0.3241, 0.2799], ["C", "2a", 0.2755, 0.5563, 0.4993], ["C", "2a", 0.2872, 0.2058, 0.046], ["C", "2a", 0.3161, 0.479, 0.4125], ["C", "2a", 0.3664, 0.089, 0.5914], ["C", "2a", 0.4803, 0.6275, 0.496], ["H", "2a", 0.034, 0.4025, 0.0529], ["H", "2a", -0.0104, 0.3822, 0.4126], ["H", "2a", 0.0635, 0.7555, 0.4046], ["H", "2a", 0.0886, 0.6019, 0.2218], ["H", "2a", 0.1188, 0.5604, 0.5593], ["H", "2a", 0.2145, 0.688, 0.1098], ["H", "2a", 0.1962, 0.9512, 0.8482], ["H", "2a", 0.2401, 0.6147, 0.9033], ["H", "2a", 0.1895, 0.1148, 0.6256], ["H", "2a", 0.2711, 0.9312, 0.0074], ["H", "2a", 0.3156, 0.2742, 0.7381], ["H", "2a", 0.3245, 0.5562, 0.1243], ["H", "2a", 0.3592, 0.4297, 0.8728], ["H", "2a", 0.3499, 0.0482, 0.2689], ["H", "2a", 0.393, 0.8929, 0.4052], ["H", "2a", 0.4089, 0.3314, 0.2338], ["H", "2a", 0.5097, 0.6975, 0.552], ["O", "2a", 0.1311, 0.7174, 0.7042], ["O", "2a", 0.2615, 0.1362, 0.9532], ["O", "2a", 0.4443, 0.2749, 0.0477], ["O", "2a", 0.4612, 0.9992, 0.6429], ["N", "2a", 0.1103, 0.1835, 0.1337]], "relaxed_in": "r²SCAN+rVV10", "before_relaxation": {"source": "a measured one from the Crystallography Open Database", "space_group": "P2_1", "cell": {"a": 5.528, "b": 12.868, "c": 11.092, "beta": 92.95}, "sites": [["C", "2a", 0.002, 0, 0.1923], ["C", "2a", 0.0259, 0.591, 0.8934], ["C", "2a", 0.0414, 0.8255, 0.3407], ["C", "2a", 0.0534, 0.07, 0.9752], ["C", "2a", 0.0726, 0.2378, 0.2449], ["C", "2a", 0.1297, 0.9597, 0.9492], ["C", "2a", 0.1344, 0.6097, 0.1167], ["C", "2a", 0.1612, 0.339, 0.7349], ["C", "2a", 0.1759, 0.3894, 0.3671], ["C", "2a", 0.1819, 0.4264, 0.8082], ["C", "2a", 0.2049, 0.9854, 0.2689], ["C", "2a", 0.2232, 0.8983, 0.343], ["C", "2a", 0.2384, 0.3233, 0.2819], ["C", "2a", 0.2731, 0.5523, 0.4911], ["C", "2a", 0.296, 0.2024, 0.0574], ["C", "2a", 0.3135, 0.4781, 0.4078], ["C", "2a", 0.3871, 0.0881, 0.5944], ["C", "2a", 0.4673, 0.623, 0.4892], ["H", "2a", 0.0028, 0.4134, 0.0383], ["H", "2a", 0.0307, 0.3769, 0.4033], ["H", "2a", 0.0553, 0.7672, 0.3901], ["H", "2a", 0.0823, 0.5963, 0.1964], ["H", "2a", 0.142, 0.5558, 0.5402], ["H", "2a", 0.1551, 0.6831, 0.106], ["H", "2a", 0.1751, 0.9547, 0.8671], ["H", "2a", 0.1959, 0.6129, 0.8975], ["H", "2a", 0.2444, 0.1204, 0.6147], ["H", "2a", 0.2651, 0.9411, 0.0025], ["H", "2a", 0.2842, 0.2896, 0.737], ["H", "2a", 0.2855, 0.575, 0.1061], ["H", "2a", 0.3205, 0.4358, 0.8581], ["H", "2a", 0.3296, 0.034, 0.2708], ["H", "2a", 0.3595, 0.8892, 0.3946], ["H", "2a", 0.3857, 0.3308, 0.2459], ["H", "2a", 0.4898, 0.6822, 0.5366], ["O", "2a", 0.1034, 0.7137, 0.701], ["O", "2a", 0.2691, 0.134, 0.9668], ["O", "2a", 0.4482, 0.2684, 0.0601], ["O", "2a", 0.4752, 0.9986, 0.6462], ["N", "2a", 0.1252, 0.1805, 0.1416]]}}, "values": {"formation_energy_eV_per_atom": -0.203, "energy_above_hull_meV_per_atom": 203, "cohesive_energy_eV_per_atom": 5.07, "band_gap_eV": 2.55, "gap_is_direct": false, "least_direct_gap_eV": 2.71, "density_g_per_cm3": 1.42, "volume_Å3_per_atom": 9.09, "magnetic_order": "none", "covalent_groups_of_non_metals_per_formula_unit": {"C18H17NO4": 1}, "dimensions_of_bonding": 0, "is_polar": true, "nearest_neighbours_Å": {"C–H": 1.08, "C–O": 1.21, "C–C": 1.35, "C–N": 1.39}, "neighbours": {"C1": "3 C (2 at 1.39 and 1 at 1.51 Å)", "C2": "1 H at 1.09 Å, 1 N at 1.46 Å and 2 C at 1.51 and 1.57 Å", "C3, C8, C9, C10, C11, C12, C13, C14 and C18": "1 H at 1.08 to 1.09 Å and 2 C at 1.35 to 1.46 Å (C–C–C 106 to 125°)", "C4": "1 O at 1.47 Å and 3 C (2 at 1.51 and 1 at 1.57 Å)", "C5": "1 O at 1.23 Å, 1 N at 1.41 Å and 1 C at 1.46 Å", "C6 and C7": "3 H at 1.09 Å and 1 C at 1.51 Å", "C15": "2 O at 1.21 and 1.34 Å and 1 N at 1.39 Å", "C16": "1 O at 1.37 Å and 2 C at 1.38 and 1.42 Å", "C17": "1 H at 1.08 Å, 1 O at 1.35 Å and 1 C at 1.36 Å (O–C–C 111°)", "H1, H2, H3, H4, H5, H6, H7, H8, H9, H10, H11, H12, H13, H14, H15, H16 and H17": "1 C at 1.08 to 1.09 Å", "O1 and O3": "1 C at 1.21 to 1.23 Å", "O2 and O4": "2 C at 1.34 to 1.47 Å (107 to 112° apart)", "N": "3 C (1 at 1.39, 1 at 1.41 and 1 at 1.46 Å)"}, "lowest_mixture_of_other_formulas": [{"formula": "C", "share_of_atoms": 0.412}, {"formula": "H2O", "space_group": "R-3", "share_of_atoms": 0.225, "formation_energy_eV_per_atom": -1.067, "structure_is_from": "the Materials Project"}, {"formula": "CH4", "space_group": "I-43m", "share_of_atoms": 0.188, "formation_energy_eV_per_atom": -0.258, "structure_is_from": "the Materials Project"}, {"formula": "NH3·H2O", "space_group": "Pbca", "share_of_atoms": 0.175, "formation_energy_eV_per_atom": -0.675}], "energy_above_that_mixture_meV_per_atom": 203}, "measured": ["Measured at an unlisted temperature: a = 5.528 Å, b = 12.868 Å, c = 11.092 Å and β = 92.95° (Acta Crystallographica E, 2006; COD 2210630). The relaxed volume is 7.7% smaller. In the measured cell, the relaxed fractional coordinates put every atom but H within 0.19 Å of its measured place, and every H within 0.39 Å. A measured place of H is often rough, above all where it was found with X-rays, which hardly see H and put it too near the atom that it is bonded to."], "notes_on_the_results": {"notes": ["DFT reaches this structure both by itself and after a learned potential has taken the relaxation's first steps. No distortion of lower symmetry was looked for, except any that an order of spins or orbitals brings, so the crystal may be unstable against one.", "Its volume ends 8% smaller than in the measured structure from which it began. The calculation leaves out thermal and zero-point expansion.", "The strongest bonds, judged by their lengths, form separate C₁₈H₁₇O₄N groups, and the shortest contact between those is H–H at 2.25 Å. Between atoms other than H it is C–O at 3.13 Å.", "No moments survive from a start with parallel spins.", "The band gap is indirect, from the zone-boundary point k = (0.5, 0, 0) to Γ. The least direct gap lies at the zone-boundary point k = (0.5, 0, 0). Here k is in the reciprocal axes of the conventional cell."]}, "run_times": {"relaxation_and_ground_state": ["The learned potential PET-MAD, first guess at the structure, which DFT may not use (80 atoms): 81 s on 4 vCPUs (AMD EPYC).", "r²SCAN+rVV10 single point, 2 runs (80 atoms, 12 k-points, spin-polarised): 27 to 43 s each on 16 vCPUs (Intel Xeon).", "r²SCAN+rVV10 relaxation, 3 runs (80 atoms): from 30 s (63 k-points, 2 steps) to 99 s (12 k-points, 13 steps) on 16 vCPUs, summing to 2.7 min.", "r²SCAN+rVV10 single point with band energies, 2 runs (80 atoms, 20 k-points): 22 s (bands at 10 k-points) and 66 s (bands at 47 k-points) on 16 vCPUs.", "Together these used 91 vCPU-minutes."]}}